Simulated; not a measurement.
{"formula": "Ti4TaCo", "space_group": "Cmmm", "property": "Bader charges", "method": {"name": "r²SCAN, with Bader's analysis of the density", "program": "our DFT code", "known_error": "In our tests on over 100 crystals, our DFT code's and VASP's mean charges of an element differed by 0.01 e in the median, and by about 0.3 e at most, in perchlorates, where our DFT code's match a calculation with all the electrons."}, "notes": ["A Bader charge is not an oxidation state: in a salt it's usually smaller, and in an alloy it also counts how the atoms share the space.", "Our own script averages the atoms' charges, and gives any maximum of the density on a bond between two like atoms of a non-metal or metalloid to those atoms.", "Electrons between the atoms, as in an electride, count as an atom's unless the density has a maximum there.", "The values leave out spin–orbit coupling.", "The remaining notes are on the crystal's structure and ground state.", "r²SCAN puts the magnetic metals Cr, Fe and Co too low in energy beside many of their compounds, so one that has been made can seem unstable, most of all where that element is among its competing phases.", "r²SCAN can give a metal moments that are too large, or that the real one lacks, and can choose the wrong order."], "structure": {"cell": {"a": 4.573, "b": 13.939, "c": 3.027}, "sites": [["Ti", "4i", 0, 0.3566, 0], ["Ti", "4j", 0, 0.1801, 0.5], ["Ta", "2a", 0, 0, 0], ["Co", "2c", 0.5, 0, 0.5]], "relaxed_in": "r²SCAN", "starting_structure": "a calculated one from the Alexandria database"}, "values": {"mean_charges_e": {"Ti": 0.43, "Ta": -0.4, "Co": -1.32}, "mean_basin_volumes_Å3": {"Ti": 14.5, "Ta": 21.3, "Co": 17.0}}, "ground_state": {"method": "r²SCAN", "program": "our DFT code", "energy_above_hull_meV_per_atom": 94, "magnetic_order": "ferromagnetic"}, "run_times": {"this_property": ["Our DFT code, r²SCAN single point with Bader charges (6 atoms, 972 k-points, spin-polarised): 95 s on 4 vCPUs (AMD EPYC)."]}}